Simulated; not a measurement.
{"material": "Pm-3m LuMg(110) on Pa-3 PdSb₂(110)", "family": "joints between two conductors", "design": {"substrate": "PdSb2", "film": "LuMg", "fit": 1}, "method": "One abrupt interface between two stoichiometric slabs in vacuum, at 0 K, with the film strained to the substrate. Indices are on the axes of each space group's standard setting. Each crystal was relaxed beforehand in r²SCAN+rVV10 in VASP. The learned potential PET-MAD ranked its faces and endings, and with D3 chose the arrangement, and but for magnetic metals and some other magnets set the film's thinning and inner displacements and each slab's far face, which DFT holds as they are. r²SCAN+rVV10 in our DFT code (PAW, 480 eV, dipole correction) relaxed up to 6 Å on each side of the interface, and the same atoms of each slab alone, for up to three pairs of endings. The values are those of the pair with the highest work of separation less the cost of its two cuts, which is the potential's less what the bare slabs gain in DFT.", "check_against_measurements": {"summary": "The works were compared with published values for 30 pairs. The 6 pairs of solid elements, whose values rest on estimated surface energies, were 0.27 J/m² off (root mean square), but the 24 of a metal on a carbide, nitride or boride, mostly measured as liquid drops and then raised by 28% (the median by which the solid metals' calculated surface energies exceed their liquids' measured surface tensions), were 1.3 J/m² too high on average, and their differences hardly beat predicting none (1.15 against 1.26 J/m²). The work functions of 41 faces, nearly all of elements, were 0.31 eV off, and 0.11 eV too low on average. Works between other compounds, and the distance, are unchecked. About a fifth of the library was added after this comparison: most of its magnets, ordered alloys and semimetals, every crystal of over 24 atoms, and those with Pr, Nd or a noble gas.", "properties": {"work of separation": {"bar": "missed, with an error in a change of 1.18 J/m², against a bar of 0.45 and 1.44 for predicting no change", "least_change_taken_as_resolved": "1.45 J/m²"}, "contact potential": {"bar": "missed, with an error in a change of 0.41 eV, against a bar of 0.30 and 0.82 for predicting no change", "least_change_taken_as_resolved": "0.45 eV"}}}, "known_limit": "Where our DFT code holds a lanthanide's 4f shell in the core, it uses pslibrary's PAW files with an added f projector. That projector was set by agreement with VASP, so a repeat in VASP isn't wholly independent.", "warnings": ["The 4f electrons of Lu are held in the core, as for a trivalent atom, by pslibrary's PAW files with an added f projector that was set by agreement with VASP.", "Nothing tests how far the two crystals would react in time, or whether this interface could be grown. Other faces, endings or oxygen contents can give very different values."], "caution": "Some of these results are doubtful; see the notes after them.", "substrate": {"formula": "PdSb2", "space_group": "Pa-3", "lattice_lengths_A": [6.495, 6.495, 6.495], "face": "(110)", "cells_in_the_ending": 1, "outer_planes_before_relaxing": "Pd₂Sb₂, Sb₂ at 1.1 Å, Pd₂Sb₂ at 2.3 Å", "on_the_relaxed_bare_face": "each element's outermost atom lies at a depth of 0.0 Å for Sb and 0.2 Å for Pd", "bare_work_function_eV": 4.55}, "film": {"formula": "LuMg", "space_group": "Pm-3m", "lattice_lengths_A": [3.71, 3.71, 3.71], "face": "(110)", "cells_in_the_ending": 1, "outer_planes_before_relaxing": "LuMg, LuMg at 2.6 Å", "on_the_relaxed_bare_face": "each element's outermost atom lies at a depth of 0.0 Å for Mg and 0.3 Å for Lu", "note": "The lattice lengths are the unstrained crystal's, and the bare levels the strained film's.", "bare_work_function_eV": 3.87}, "fit": "3 cells of LuMg(110) on 1 of PdSb₂(110), with [1-11] along [001], in 59.7 Å² and 66 atoms; the film is strained by +1.1% and +1.1% in the plane and −0.4% along its normal", "values": {"work_of_separation_J_per_m2": 2.82, "shortest_distance_across_A": 2.73, "contact_potential_eV": -0.67}, "standard_errors": {}, "definitions": {"work_of_separation_J_per_m2": "The energy to part the interface into two relaxed slabs, with the film still strained.", "shortest_distance_across_A": "The shortest distance between an atom of the substrate and one of the film.", "contact_potential_eV": "The film's work function less the substrate's, on the bare faces that join."}, "search": ["the learned potential PET-MAD, with D3's dispersion, relaxed 48 placings of 3 pairs of endings, and has a work of separation of 2.91 J/m² for this one", "PdSb₂ ends, before relaxing and in one cell of its face, in Pd₂Sb₂, Sb₂ at 1.1 Å, Pd₂Sb₂ at 2.3 Å", "LuMg ends, before relaxing and in one cell of its face, in LuMg, LuMg at 2.6 Å"], "other_endings": ["in the same DFT with PdSb₂ ending in Sb, Pd₂Sb₂ at 1.2 Å, Sb₂ at 2.3 Å (the cut goes through a plane of Sb₂, and leaves it partly filled, with Sb), which ranks 0.41 J/m² behind: contact potential −0.76 eV and work of separation 2.41 J/m², with a bare work function of 4.63 eV for PdSb₂ and Mg–Pd nearest across (its joined cell's furthest atom, of Mg, moved 0.70 Å)", "in the same DFT with PdSb₂ ending in Sb₂, Pd₂Sb₂ at 1.2 Å, Sb₂ at 2.3 Å, which ranks 0.46 J/m² behind: contact potential −0.81 eV and work of separation 2.37 J/m², with a bare work function of 4.68 eV for PdSb₂ and Mg–Sb nearest across (its joined cell's furthest atom, of Lu, moved 0.78 Å)"], "bonding": "shortest distance across 2.73 Å (Lu–Pd, the film's atom first); contacts within 1.17 times their covalent radii and 0.7 Å of both atoms' shortest: Lu–Pd 8.4 per nm² at 2.73–3.06 Å, Mg–Pd 5.0 per nm² at 2.75–3.06 Å, Mg–Sb 5.0 per nm² at 2.81–3.07 Å, Lu–Sb 13.4 per nm² at 2.93–3.53 Å", "structure": {"cell_A": [[6.495, 0.0, 0.0], [0.0, 9.185, 0.0], [0.0, 0.0, 38.4]], "symbols": "Sb Sb Pd Pd Sb Sb Sb Sb Pd Pd Sb Sb Sb Sb Pd Pd Sb Sb Sb Sb Pd Pd Sb Sb Sb Sb Pd Pd Sb Sb Sb Sb Pd Pd Sb Sb Lu Mg Lu Mg Lu Mg Lu Mg Lu Mg Lu Mg Lu Mg Lu Mg Lu Mg Lu Mg Lu Mg Lu Mg Lu Mg Lu Mg Lu Mg", "substrate_atoms": 36, "positions_from_the_learned_potential_A": [[5.56, 7.73, 6.56], [2.94, 0.08, 6.72], [3.31, 2.29, 8.05], [3.33, 7.04, 8.01], [5.73, 1.18, 7.93], [1.05, 3.63, 7.82], [4.11, 4.69, 8.92], [0.78, 6.94, 8.84], [6.47, 0.02, 10.24], [0.04, 4.62, 10.14], [2.37, 1.17, 10.21], [4.07, 8.08, 10.29], [5.67, 2.36, 11.32], [2.48, 4.61, 11.27], [3.25, 6.89, 12.49], [3.25, 2.3, 12.49], [5.67, 5.73, 12.49], [0.82, 8.05, 12.49], [4.07, 0.0, 13.63], [0.82, 2.3, 13.65], [6.48, 4.63, 14.74], [0.01, 9.14, 14.8], [2.45, 5.77, 14.8], [4.06, 3.43, 14.82], [5.79, 6.86, 16.05], [2.47, 9.13, 15.99], [3.24, 2.31, 17.13], [3.33, 6.84, 17.11], [5.6, 1.04, 17.06], [0.79, 3.36, 16.88], [4.23, 4.72, 18.55], [1.01, 6.68, 18.47], [6.37, 8.99, 19.42], [0.37, 4.18, 19.37], [1.78, 1.75, 19.37], [3.99, 7.83, 19.55], [1.71, 8.92, 31.63], [4.96, 8.92, 31.84], [3.87, 7.39, 29.25], [2.8, 1.26, 29.13], [1.7, 8.92, 26.61], [4.95, 8.92, 26.61], [3.76, 7.27, 24.0], [2.96, 1.41, 23.78], [1.81, 8.7, 21.4], [5.13, 9.06, 21.86], [3.87, 2.8, 31.63], [0.63, 2.8, 31.84], [6.04, 1.26, 29.25], [4.96, 4.33, 29.13], [3.87, 2.8, 26.61], [0.62, 2.8, 26.61], [6.21, 1.28, 24.22], [4.8, 4.16, 23.71], [4.77, 2.16, 19.83], [0.72, 2.82, 21.73], [6.04, 5.86, 31.63], [2.79, 5.86, 31.84], [1.71, 4.33, 29.25], [0.63, 7.39, 29.13], [6.03, 5.86, 26.61], [2.79, 5.86, 26.61], [1.58, 4.47, 24.13], [0.48, 7.42, 23.98], [5.88, 5.99, 21.18], [2.64, 5.27, 21.08]], "relaxed_positions_A": [[5.56, 7.73, 6.56], [2.94, 0.08, 6.72], [3.31, 2.29, 8.05], [3.33, 7.04, 8.01], [5.73, 1.18, 7.93], [1.05, 3.63, 7.82], [4.11, 4.69, 8.92], [0.78, 6.94, 8.84], [6.47, 0.02, 10.24], [0.04, 4.62, 10.14], [2.37, 1.17, 10.21], [4.07, 8.08, 10.29], [5.67, 2.36, 11.32], [2.48, 4.61, 11.27], [3.25, 6.89, 12.49], [3.25, 2.3, 12.49], [5.67, 5.73, 12.49], [0.82, 8.05, 12.49], [4.07, 0.0, 13.63], [0.82, 2.3, 13.65], [6.49, 4.64, 14.76], [0.02, 9.14, 14.8], [2.46, 5.77, 14.78], [4.07, 3.44, 14.82], [5.79, 6.86, 16.06], [2.45, 9.14, 15.98], [3.22, 2.31, 17.13], [3.32, 6.87, 17.09], [5.59, 1.07, 17.03], [0.77, 3.37, 16.9], [4.17, 4.71, 18.5], [1.02, 6.71, 18.5], [6.38, 9.04, 19.41], [0.29, 4.21, 19.38], [1.71, 1.81, 19.38], [4.0, 7.86, 19.55], [1.73, 8.92, 31.69], [4.98, 8.92, 31.9], [3.89, 7.39, 29.31], [2.82, 1.26, 29.19], [1.73, 8.92, 26.67], [4.97, 8.92, 26.67], [3.77, 7.3, 24.05], [2.95, 1.4, 23.82], [1.83, 8.71, 21.38], [5.16, 9.08, 21.87], [3.9, 2.8, 31.69], [0.65, 2.8, 31.9], [6.06, 1.26, 29.31], [4.98, 4.32, 29.19], [3.89, 2.8, 26.67], [0.64, 2.8, 26.67], [6.2, 1.27, 24.28], [4.87, 4.22, 23.83], [4.69, 2.13, 19.8], [0.62, 2.84, 21.75], [6.06, 5.86, 31.69], [2.81, 5.86, 31.9], [1.73, 4.32, 29.31], [0.65, 7.38, 29.19], [6.06, 5.86, 26.67], [2.81, 5.86, 26.67], [1.64, 4.45, 24.17], [0.48, 7.41, 24.0], [5.85, 6.03, 21.19], [2.6, 5.28, 21.07]], "largest_force_eV_per_A": 0.026}, "notes_on_the_results": {"warnings": ["The joined cell has rearranged, moving an atom of Lu in LuMg by 1.9 Å, and another search could end elsewhere.", "The crystals have begun to react or mix, and the values include that. These atoms have lost at least half of their shortest bonds to their own crystal, and are bonded to the other: 1 Lu of LuMg (from Mg to Pd)."]}, "run_times": ["structure search with the learned potential PET-MAD and D3 (66 atoms): 154 s on 16 vCPUs (AMD EPYC).", "r²SCAN+rVV10 relaxation of a slab in our DFT code, 4 runs (30 to 66 atoms): 100 to 973 s each on 16 vCPUs (Intel Xeon).", "r²SCAN+rVV10 single point of a slab in our DFT code, 4 runs (30 to 66 atoms): 95 to 781 s each on 16 vCPUs (Intel Xeon).", "r²SCAN+rVV10 relaxation of a slab in our DFT code, 3 runs (36 atoms): 67 to 162 s each on 16 vCPUs (Intel Xeon).", "r²SCAN+rVV10 single point of a slab in our DFT code, 3 runs (36 atoms): 101 to 105 s each on 16 vCPUs (Intel Xeon)."]}